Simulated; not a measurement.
{"formula": "NaSr2RuO6", "space_group": "P2_1/c", "property": "band gap", "method": {"name": "HSE06, without phonons or spin–orbit coupling", "program": "dft", "known_error": "In our one test on a magnet of a 4d or 5d metal HSE06's gap was about 2 eV wider than the measured one, and in 44 magnetic insulators of 3d metals it missed by 0.7 eV on average."}, "notes": ["The least direct gap is taken within one spin.", "HSE06's band edges were sought on its k-mesh, at points where the ground state's bands lie at or near their edges, and where its own levels pointed to a narrower gap. So a place that symmetry doesn't fix is usually taken from those bands, and is only rough.", "An atomic sphere holds only a third to three quarters of a 4d or 5d ion's spin.", "Coordinates of k are in the reciprocal axes of the conventional cell.", "The remaining notes are on the crystal's structure and ground state.", "Without a U, r²SCAN can turn an insulating oxide or halide with moments into a metal.", "r²SCAN can give a metal moments that are too large, or that the real one lacks, and can choose the wrong order."], "caution": "Some of these results are doubtful; see the notes after them.", "values": {"band_gap_eV": 1.06, "gap_type": "indirect", "valence_top_at": "near k = (0.4, 0, −0.5)", "conduction_bottom_at": "Γ", "least_direct_gap_eV": 1.18, "least_direct_gap_at": "Γ", "sizes_of_the_largest_moments_within_atomic_spheres_μB": {"Ru": 0.5, "O": 0.14}}, "structure": {"cell": {"a": 5.647, "b": 5.827, "c": 9.825, "beta": 124.93}, "sites": [["Na", "2a", 0, 0, 0], ["Sr", "4e", 0.2362, 0.0535, 0.7477], ["Ru", "2d", 0.5, 0, 0.5], ["O", "4e", 0.1903, 0.1811, 0.4626], ["O", "4e", 0.2819, 0.7331, 0.4576], ["O", "4e", 0.3493, 0.0215, 0.2732]], "relaxed_in": "r²SCAN", "starting_structure": "a calculated one from the Alexandria database"}, "ground_state": {"method": "r²SCAN", "program": "dft", "energy_above_hull_meV_per_atom": 29, "band_gap_eV": 0.0, "magnetic_order": "ferromagnetic"}, "notes_on_the_results": {"notes": ["Both edges belong to the majority spin.", "HSE06 can hold up moments and open a false gap in a compound of a 4d or 5d metal that is really a metal, as many ruthenates and molybdates are.", "The structure was relaxed as a metal's, since r²SCAN leaves it no gap.", "The remaining notes are on the crystal's structure and ground state.", "The ground state leaves out spin–orbit coupling, which is strong on Ru, and can change or remove the moments, and with them the order and any gap."]}, "run_times": {"this_property": ["HSE06 single point with band energies, 2 runs (20 atoms, 60 k-points, spin-polarised): 2.0 min (bands at 16 k-points) and 2.5 min (bands at 5 k-points) on 16 vCPUs (Intel Xeon)."]}}